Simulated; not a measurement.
{"formula": "C20H6F12O12S4", "space_group": "P-1", "property": "refractive index and optical absorption", "method": {"name": "r²SCAN+rVV10 by independent particles, moved to HSE06's gap, without excitons, local fields, phonons or spin–orbit coupling", "program": "dft", "known_error": "In our tests on three crystals of molecules or rare-gas atoms the refractive index was 6 to 9% too high, partly because their relaxed cells are denser than the measured ones."}, "notes": ["Local fields, which are strong in a molecule or a molecular ion, would lower the index most along its bonds, and can halve the birefringence, though they hardly changed a carbonate's.", "The onsets rest on HSE06's gap, which is too narrow in such crystals, and leave out excitons, which lower a real edge and so take back much of that error, or reverse it. In our two tests, that gap lay 0.3 and 0.4 eV above the measured edge of absorption.", "Coordinates of k are in the reciprocal axes of the conventional cell.", "The remaining notes are on the crystal's structure and ground state.", "In a crystal of molecules, the gap in r²SCAN+rVV10 was typically 35 to 45% narrower than by G₀W₀ in our tests."], "values": {"refractive_index_at_long_wavelengths": 1.79, "electronic_permittivity": 3.22, "refractive_index_at_589_nm": 1.89, "refractive_index_at_589_nm_by_polarisation": {"at 45° from a": 1.56, "at 39° from c": 1.89, "at 43° from b": 2.21}, "birefringence_at_long_wavelengths": 0.454, "birefringence_at_589_nm": 0.651, "abbe_number": 7.4, "onset_of_direct_absorption_at_1_per_μm_eV": 3.1, "onset_above_band_gap_eV": 0.0, "onset_of_direct_absorption_at_10_per_μm_eV": 3.1, "direct_absorption_at_589_nm_per_μm": 0, "efficiency_of_an_ideal_solar_cell_0.5_μm_thick_by_direct_absorption_percent": 2.3}, "structure": {"cell": {"a": 4.87, "b": 9.333, "c": 13.952, "alpha": 102.05, "beta": 95.52, "gamma": 98.2}, "sites": [["C", "2i", 0.0025, 0.2139, 0.1453], ["C", "2i", 0.0939, 0.9564, 0.0166], ["C", "2i", 0.1059, 0.2237, 0.4435], ["C", "2i", 0.144, 0.8256, 0.9525], ["C", "2i", 0.1766, 0.1275, 0.1781], ["C", "2i", 0.2347, 0.9974, 0.1147], ["C", "2i", 0.3241, 0.5681, 0.3154], ["C", "2i", 0.3365, 0.7432, 0.9854], ["C", "2i", 0.4279, 0.9134, 0.1453], ["C", "2i", 0.4795, 0.7888, 0.0804], ["H", "2i", 0.3799, 0.6452, 0.9366], ["H", "2i", 0.3675, 0.2741, 0.8956], ["H", "2i", 0.4572, 0.0537, 0.7811], ["O", "2i", 0.0226, 0.0354, 0.6907], ["O", "2i", 0.0452, 0.6586, 0.7903], ["O", "2i", 0.1098, 0.4067, 0.8036], ["O", "2i", 0.2718, 0.4796, 0.1177], ["O", "2i", 0.3134, 0.17, 0.2746], ["O", "2i", 0.4607, 0.0389, 0.4014], ["S", "2i", 0.0987, 0.501, 0.1943], ["S", "2i", 0.2164, 0.0732, 0.3532], ["F", "2i", 0.0227, 0.167, 0.5172], ["F", "2i", 0.0997, 0.7225, 0.5986], ["F", "2i", 0.1637, 0.568, 0.3873], ["F", "2i", 0.3235, 0.3324, 0.4777], ["F", "2i", 0.4495, 0.7052, 0.32], ["F", "2i", 0.4874, 0.519, 0.6757]], "relaxed_in": "r²SCAN+rVV10", "starting_structure": "a measured one from the Crystallography Open Database"}, "ground_state": {"method": "r²SCAN+rVV10", "program": "dft", "energy_above_hull_meV_per_atom": 288, "magnetic_order": "none"}, "notes_on_the_results": {"notes": ["Every transition is moved up by 0.57 eV, which makes the least direct gap 3.10 eV, as in HSE06. That is also its band gap.", "The transition across r²SCAN+rVV10's least direct gap, at the zone-boundary point k = (0.5, −0.5, 0), is allowed: its Kane energy 2|p|²/m is 1.80 eV, as a mean over polarisations.", "Some polarisation reaches 1 per μm at 3.10 eV, and each has done so by 5.14 eV. But they don't all reach it at once until 6.15 eV.", "Up to 10 eV, the mean ε₂, smoothed by 0.1 eV, has 6 peaks, of which the lowest in energy and the most prominent are 5.0 at 3.3 eV, 2.4 at 4.0 eV, 2.0 at 4.7 eV and 1.5 at 6.0 eV.", "The mean indices, the absorption, its onsets and the efficiency are from n and k averaged over the three principal polarisations, whose permittivities are the eigenvalues of the complex tensor. The electronic permittivity is the mean of those eigenvalues in the static limit, and so needn't be the mean index squared.", "Sunlight (AM1.5G) offers 1.4 mA/cm² above the band gap of 3.10 eV, of which a film 500 nm thick on a mirror, with no reflection at its front, absorbs 0.9. With only the radiative loss of a perfect absorber with that gap, a film's efficiency would be 2.3%.", "At photon energies where a polarisation has a negative ε₁ and an ε₂ under 0.05, it reflects light and hardly absorbs it, so its k counts as zero in the absorption, the onsets and the efficiency. That holds for a uniform film, and for these smeared lines, which have no far tails. Lines with tails could absorb much of that light, and so could a film of very fine grains, unless all three ε₁ are negative. Counting that k would raise the efficiency from 2.3 to 3.2%."]}, "run_times": {"this_property": ["HSE06 single point with band energies (54 atoms, 20 k-points, bands at 6 k-points): 46 s on 32 vCPUs (Intel Xeon).", "r²SCAN+rVV10 single point with independent-particle optics (54 atoms, 32 k-points, 273 bands, k·p interpolation between the k-points): 1.8 min on 16 vCPUs (Intel Xeon).", "r²SCAN+rVV10 single point with independent-particle optics (54 atoms, 32 k-points, 1 k-point for the optics, 79 empty bands): 64 s on 16 vCPUs (Intel Xeon).", "Together these used 71 vCPU-minutes."]}}